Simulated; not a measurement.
{"formula": "TlRa2LaCu2O7", "space_group": "Pmm2", "property": "relaxed structure and formation energy", "method": {"name": "r²SCAN+U (U = 3 eV on Cu)", "program": "dft", "known_error": "On oxides, oxysalts and halides of mono- and divalent Cu in our tests, each left out of the fit of its elements' energies, it missed measured formation enthalpies by 0.02 eV per atom on average."}, "notes": ["A learned potential took the relaxation's first steps, and DFT finished it. No distortion of lower symmetry was looked for, except any that an order of spins or orbitals brings, so the crystal may be unstable against one.", "The values with spin–orbit coupling rest on a further run, with no atom moved and the spins started along c. All the others leave it out.", "The hull is built from a list of measured and predicted phases of these elements, in the same method. Most of those were relaxed by a learned potential and then loosely by DFT, which in a few left the potential's cell as it was.", "The energies of the metals with a U, and of O₂, F₂ and Cl₂, each have a shift that is fitted to measured formation enthalpies.", "A label such as O1 counts that element's sites, in the structure's order.", "Our list of phases has no other structure of this formula, so none was compared.", "Nearly all the compounds of Ra from which the hull is built are copies of like elements' compounds, so a missing competing phase is likelier than usual.", "Radium has no stable isotope, so this crystal is radioactive.", "Its gap is called direct or indirect in the zone of the magnetic cell, which is twice as large as the crystal's primitive cell and folds its bands.", "In our tests on ten oxides and oxychlorides of divalent Cu, the gap in r²SCAN with a U missed measured ones by 0.4 eV on average, and was from 1.0 too narrow to 0.4 too wide.", "r²SCAN+U can choose the wrong magnetic order, or give one to a crystal that really has none.", "Where Cu is beyond divalent, the gap and the moments can be false: r²SCAN with a U gave both to LaCuO₃, whose films are paramagnetic metals (Wang et al., arXiv:2504.07369, 2025)."], "caution": "Some of these results are doubtful; see the notes after them.", "structure": {"cell": {"a": 3.941, "b": 13.028, "c": 3.976}, "sites": [["Tl", "1a", 0, 0, 0], ["Ra", "2h", 0.5, 0.2036, 0.4377], ["La", "1d", 0.5, 0.5, 0.4384], ["Cu", "2g", 0, 0.366, 0.9379], ["O", "1c", 0.5, 0, 0.3068], ["O", "2g", 0, 0.1601, 0.9202], ["O", "2g", 0, 0.3798, 0.4379], ["O", "2h", 0.5, 0.3807, 0.9394]], "relaxed_in": "r²SCAN+U (U = 3 eV on Cu)", "before_relaxation": {"source": "a guess, made by putting other elements into another crystal's structure, with its cell estimated from like compounds, by learned potentials and a fit to DFT's volumes", "space_group": "Pmm2", "cell": {"a": 3.931, "b": 12.829, "c": 3.957}, "sites": [["Tl", "1a", 0, 0, 0], ["Ra", "2h", 0.5, 0.2064, 0.434], ["La", "1d", 0.5, 0.5, 0.4347], ["Cu", "2g", 0, 0.3712, 0.9343], ["O", "1c", 0.5, 0, 0.3146], ["O", "2g", 0, 0.1629, 0.9149], ["O", "2g", 0, 0.3755, 0.4343], ["O", "2h", 0.5, 0.376, 0.9356]]}}, "values": {"formation_energy_eV_per_atom": -2.037, "energy_above_hull_meV_per_atom": 0, "band_gap_eV": 0.84, "gap_is_direct": false, "least_direct_gap_eV": 0.85, "density_g_per_cm3": 8.42, "volume_Å3_per_atom": 15.7, "magnetic_order": "antiferromagnetic", "kind_of_order_is_decided_in_this_method": true, "net_moment_μB_per_formula_unit": 0.0, "formation_energy_with_spin_orbit_eV_per_atom": -2.033, "band_gap_with_spin_orbit_eV": 0.78, "dimensions_of_bonding": 3, "is_polar": true, "nearest_neighbours_Å": {"Cu–O": 1.98, "Tl–O": 2.11, "La–O": 2.52, "Ra–O": 2.7}, "neighbours": {"Tl": "4 O (2 at 2.11 and 2 at 2.32 Å) [TlO₄, with angles of 95, 116 and 163°]", "Ra": "9 O at 2.70 to 3.05 Å", "La": "8 O (6 at 2.52 and 2 at 2.53 Å) [LaO₈ cube]", "Cu": "5 O (2 at 1.98, 2 at 2.00 and 1 at 2.68 Å) [CuO₄ square]", "O1": "2 Tl at 2.32 Å (116° apart) and 2 Ra at 2.70 Å", "O2": "1 Tl at 2.11 Å, 1 Cu at 2.68 Å and 4 Ra (2 at 2.81 and 2 at 2.90 Å)", "O3 and O4": "2 Cu at 1.98 to 2.00 Å (169 to 170° apart), 2 La at 2.52 to 2.53 Å and 2 Ra at 3.03 to 3.05 Å"}, "shortest_distances_of_other_pairs_Å": {"La–Cu": 3.3, "Cu–Cu": 3.49, "Ra–Cu": 3.51, "Tl–Ra": 3.73, "Ra–La": 3.86, "Tl–Tl": 3.94, "Ra–Ra": 3.94, "La–La": 3.94}, "lowest_mixture_of_other_formulas": [{"formula": "Tl2Ra2O5", "space_group": "Pnma", "share_of_atoms": 0.346, "formation_energy_eV_per_atom": -1.778, "structure_is_by_analogy": true}, {"formula": "Ra2LaCu3O6", "space_group": "P4/mmm", "share_of_atoms": 0.277, "formation_energy_eV_per_atom": -2.095, "structure_is_by_analogy": true}, {"formula": "La2CuO4", "space_group": "I4/mmm", "share_of_atoms": 0.189, "formation_energy_eV_per_atom": -2.946, "structure_is_from": "the Materials Project"}, {"formula": "Ra2Cu3O6", "space_group": "P2/m", "share_of_atoms": 0.127, "formation_energy_eV_per_atom": -1.545, "structure_is_by_analogy": true}, {"formula": "RaCu3O4", "space_group": "Cmmm", "share_of_atoms": 0.061, "formation_energy_eV_per_atom": -1.306, "structure_is_by_analogy": true}], "energy_above_that_mixture_meV_per_atom": -10}, "notes_on_the_results": {"notes": ["Through its 4 O, Tl shares edges with 4 Ra, and corners with 2 Tl (Tl–O–Tl 116°), 4 Ra and 2 Cu. Through its 9 O, Ra shares faces with 4 Ra, 1 La and 4 Cu, edges with 2 Tl, and corners with 2 Tl, 5 Ra and 4 La. Through its 8 O, La shares faces with 2 Ra, edges with 4 La and 8 Cu, and corners with 8 Ra. Through its 5 O, Cu shares faces with 4 Ra, edges with 4 La, and corners with 1 Tl and 4 Cu (Cu–O–Cu 169 to 170°).", "The formation energy is relative to hcp Tl, bcc Ra, double hcp La, Cu's fitted energy and O₂'s fitted energy.", "The relaxed crystal is itself among the listed phases, one built by analogy with a form of TlBa₂LaCu₂O₇.", "Occupations of the d shells' natural orbitals, out of 1 for each spin, with U = 3 eV on Cu: Cu, majority 1.00 × 3, 0.98, 0.97 and minority 1.00 × 3, 0.97, 0.45.", "The electrons with a U may settle in several states, and this is the lowest that a search found in this cell."]}, "run_times": {"relaxation_and_ground_state": ["The learned potential PET-MAD, first guess at the structure, which DFT may not use (13 atoms): 11 s on 4 vCPUs (Intel Xeon).", "r²SCAN+U single point, 9 runs: from 36 s (13 atoms, 140 k-points, light settings) to 2.2 min (13 atoms, 144 k-points, spin-polarised, light settings) on 4 vCPUs (Intel Xeon), summing to 16 min.", "r²SCAN+U single point, 18 runs (spin-polarised): from 44 s (26 atoms, 72 k-points, light settings) to 2.6 min (13 atoms, 480 k-points) on 16 vCPUs, summing to 24 min.", "r²SCAN+U search for the lowest filling of the orbitals, 3 runs (spin-polarised, light settings): from 32 s to 94 s (both of those: 13 atoms, 12 k-points) on 4 vCPUs (Intel Xeon), summing to 3.1 min.", "r²SCAN+U relaxation, 2 runs (13 atoms, 196 k-points, spin-polarised): 3.2 min (6 steps) and 3.4 min (9 steps) on 16 vCPUs.", "r²SCAN+U single point with band energies, 4 runs (26 atoms, spin-polarised): from 96 s (100 k-points, bands at 10 k-points) to 3.3 min (100 k-points, bands at 79 k-points) on 16 vCPUs (Intel Xeon), summing to 8.5 min.", "r²SCAN+U+SOC single point with band energies (26 atoms, 32 k-points, bands at 12 k-points): 14 min on 16 vCPUs (Intel Xeon).", "Together these used 15 vCPU-hours."]}}